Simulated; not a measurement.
{"material": "amorphous Al₀.₆Dy₀.₄O₁.₅ on 4H-SiC", "family": "amorphous insulators on GaN and silicon carbide", "design": {"channel": "4H-SiC", "host": "Al", "guest": "Dy", "share": 0.4, "nitrogen": 0}, "what": "one cell of amorphous Al₀.₆Dy₀.₄O₁.₅", "formula": "Al26Dy18O66", "method": "Quenched from the melt with the learned potential PET-MAD, which also gave the vibrations, and relaxed with its cell in r²SCAN (our DFT code). The gap with vibrations is from one snapshot, so its difference from the gap at rest is noisy. A gap is at Γ. It passes over one filled level for every 20 anions, and up to as many empty ones that are spread over fewer than ten atoms. The optical permittivity is from r²SCAN in VASP.", "check_against_measurements": {"summary": "Barriers for holes were compared with 18 photoemission values from three groups, mostly of simple oxides on GaN. A change of insulator within one group's values was 0.63 eV off, against 1.03 eV for predicting no change, but among the metal oxides alone it was hardly better than predicting no change. Barriers for electrons failed the same check (1.6 eV off, no better than no change), and oxynitrides, the interface's own dipole and the other properties are unchecked.", "properties": {"barrier for holes": {"bar": "missed, with an error in a change of 0.63 eV, where 0.5 was allowed and predicting no change gives 1.03", "least_change_taken_as_resolved": "0.65 eV"}}, "failed": {"barrier for electrons": "an error in a change of 1.63 eV, against a bar of 0.50 and 1.60 for predicting no change"}}, "known_limit": "Against 12 measured cases on GaN and SiC, ten of this method's conduction edges were within about 0.8 eV, as often high as low. MgO's was about 3 eV too low, and that of an oxide of Al and Ti 1.5 eV too high. So a change in the barrier for electrons between insulators was no better than predicting none. Where our DFT code holds a lanthanide's 4f shell in the core, it uses pslibrary's PAW files with an added f projector. That projector was set by agreement with VASP, so a repeat in VASP isn't wholly independent.", "caveats": ["The learned potential treated Dy as Y. DFT has Dy with its 4f shell in the core, so the edges leave out any 4f levels.", "By our own rule, a cell is partly crystallised if its cations' strongest Bragg peak is over half a perfect crystal's. Glassy ones have 0.15 to 0.4 of it, and some lie between.", "The hybrid's gaps of these glasses can miss those of real films by about 2 eV either way. Silica's is 9.9 eV against a measured 8.9 (Afanas'ev and Stesmans, 2000), and MgO's barriers on GaN are 2.3 eV for holes and 0.1 for electrons, against a measured 1.2 and 2.8 (Supardan and colleagues, 2019)."], "quench_ps": 14.4, "partly_crystallised": false, "density_g_cm3": 5.441, "optical_permittivity_zz": 3.158, "gap_ev": {"r2scan": 4.051, "hse06": 5.074, "dielectric_dependent_pbe0": 6.434, "dielectric_dependent_pbe0_with_vibrations": 6.511}, "cations": {"Al": {"anions_around": 4.231, "median_bond_angstrom": 1.779}, "Dy": {"anions_around": 6.444, "median_bond_angstrom": 2.327}}, "largest_force_left_ev_angstrom": 0.057, "structure_from_learned_potential": {"lattice_angstrom": [[11.294, 0.0, 0.0], [0.0, 11.294, 0.0], [0.0, 0.0, 11.294]], "sites_fractional": [["Al", 0.4349, 0.0756, 0.8433], ["O", 0.6533, 0.262, 0.4546], ["O", 0.6153, 0.4308, 0.6307], ["Dy", 0.1146, 0.9725, 0.342], ["O", 0.8157, 0.6443, 0.28], ["Dy", 0.4775, 0.8705, 0.5086], ["O", 0.5568, 0.5929, 0.8439], ["O", 0.7775, 0.8965, 0.2447], ["Dy", 0.0452, 0.7934, 0.7467], ["O", 0.0345, 0.1697, 0.7244], ["O", 0.9259, 0.7157, 0.8748], ["O", 0.8388, 0.2218, 0.117], ["O", 0.7883, 0.2837, 0.6983], ["Dy", 0.8869, 0.0235, 0.1096], ["O", 0.1662, 0.2441, 0.5137], ["Al", 0.883, 0.7855, 0.255], ["Dy", 0.1569, 0.0659, 0.8819], ["Dy", 0.4817, 0.6295, 0.0156], ["Dy", 0.3201, 0.315, 0.9398], ["O", 0.2555, 0.1716, 0.0361], ["Al", 0.0911, 0.4414, 0.4518], ["O", 0.4089, 0.2996, 0.4784], ["O", 0.4688, 0.0564, 0.17], ["Dy", 0.7141, 0.1338, 0.5897], ["O", 0.8982, 0.1645, 0.5102], ["Al", 0.2248, 0.609, 0.9044], ["O", 0.1252, 0.65, 0.0202], ["Al", 0.9751, 0.2675, 0.0402], ["O", 0.4633, 0.3621, 0.8038], ["Dy", 0.5845, 0.8971, 0.1518], ["O", 0.3107, 0.5084, 0.988], ["O", 0.9872, 0.8193, 0.3634], ["Dy", 0.6415, 0.6489, 0.4156], ["Al", 0.6975, 0.9622, 0.3741], ["Al", 0.5167, 0.4934, 0.7358], ["O", 0.3287, 0.9666, 0.9263], ["Al", 0.2123, 0.9102, 0.5803], ["Al", 0.7604, 0.5366, 0.1674], ["O", 0.9653, 0.3706, 0.4033], ["O", 0.2069, 0.4189, 0.3477], ["O", 0.4296, 0.7711, 0.1492], ["O", 0.3147, 0.1642, 0.785], ["Al", 0.3663, 0.6843, 0.2681], ["O", 0.2216, 0.975, 0.182], ["O", 0.6073, 0.5627, 0.1663], ["Al", 0.5154, 0.4576, 0.241], ["Al", 0.5775, 0.2601, 0.8347], ["O", 0.1369, 0.7658, 0.5603], ["O", 0.6397, 0.7481, 0.575], ["O", 0.5471, 0.4833, 0.3902], ["Al", 0.7643, 0.8323, 0.6157], ["Al", 0.314, 0.0979, 0.1579], ["O", 0.3046, 0.1764, 0.2951], ["Al", 0.7933, 0.4212, 0.9142], ["O", 0.5734, 0.1423, 0.7364], ["O", 0.7771, 0.5063, 0.7839], ["Al", 0.0092, 0.7523, 0.9957], ["O", 0.3013, 0.9355, 0.4576], ["O", 0.6879, 0.0942, 0.273], ["O", 0.9459, 0.8138, 0.1182], ["O", 0.3289, 0.7286, 0.9019], ["Dy", 0.6371, 0.1926, 0.0871], ["Al", 0.5555, 0.3745, 0.4973], ["O", 0.9746, 0.0792, 0.2697], ["O", 0.6191, 0.7871, 0.9803], ["O", 0.009, 0.1207, 0.9936], ["Dy", 0.8523, 0.2304, 0.328], ["O", 0.5006, 0.9325, 0.8051], ["Al", 0.1008, 0.4779, 0.7174], ["Al", 0.351, 0.8554, 0.804], ["O", 0.2176, 0.7021, 0.2346], ["O", 0.5289, 0.3102, 0.2023], ["O", 0.6883, 0.0092, 0.0019], ["O", 0.5937, 0.8396, 0.3454], ["O", 0.6758, 0.3232, 0.936], ["Al", 0.0035, 0.728, 0.486], ["O", 0.7846, 0.5221, 0.5052], ["Al", 0.9349, 0.2847, 0.7543], ["Al", 0.8767, 0.5001, 0.3814], ["O", 0.4928, 0.1812, 0.9471], ["Al", 0.0417, 0.1482, 0.5672], ["O", 0.7957, 0.5396, 0.0177], ["Al", 0.639, 0.915, 0.8814], ["O", 0.3856, 0.5372, 0.2075], ["O", 0.7727, 0.949, 0.5137], ["O", 0.9642, 0.4207, 0.676], ["O", 0.7977, 0.4239, 0.2643], ["Dy", 0.5068, 0.1619, 0.3437], ["O", 0.3654, 0.7927, 0.6552], ["O", 0.4185, 0.6935, 0.4143], ["Dy", 0.2485, 0.8288, 0.0701], ["O", 0.0127, 0.5833, 0.4263], ["O", 0.0927, 0.0045, 0.5383], ["O", 0.7406, 0.8649, 0.771], ["O", 0.1424, 0.6198, 0.7716], ["Dy", 0.2971, 0.6385, 0.5596], ["O", 0.1736, 0.4779, 0.5786], ["O", 0.0755, 0.3687, 0.0997], ["Al", 0.2662, 0.2827, 0.3964], ["O", 0.9047, 0.7588, 0.6064], ["O", 0.5715, 0.0345, 0.4717], ["Al", 0.7836, 0.438, 0.6427], ["O", 0.0926, 0.8715, 0.9349], ["O", 0.2059, 0.9204, 0.7366], ["O", 0.3941, 0.5067, 0.6457], ["Dy", 0.1861, 0.5083, 0.1646], ["O", 0.1909, 0.384, 0.8022], ["Dy", 0.3065, 0.319, 0.6576], ["Dy", 0.7408, 0.6754, 0.8616], ["O", 0.9221, 0.333, 0.9037]]}, "structure_after_r2scan": {"lattice_angstrom": [[11.23, -0.07, -0.173], [-0.07, 11.356, 0.133], [-0.173, 0.133, 11.211]], "sites_fractional": [["Al", 0.436, 0.0763, 0.8439], ["O", 0.6516, 0.2612, 0.4573], ["O", 0.6154, 0.4333, 0.6288], ["Dy", 0.1153, 0.9667, 0.3434], ["O", 0.8071, 0.646, 0.2783], ["Dy", 0.4798, 0.8684, 0.5095], ["O", 0.555, 0.5913, 0.8435], ["O", 0.7741, 0.8999, 0.2423], ["Dy", 0.0455, 0.7933, 0.746], ["O", 0.0345, 0.1677, 0.7263], ["O", 0.9242, 0.7184, 0.8724], ["O", 0.8416, 0.2199, 0.1163], ["O", 0.7876, 0.2831, 0.6989], ["Dy", 0.8873, 0.0244, 0.1072], ["O", 0.168, 0.2423, 0.5147], ["Al", 0.8761, 0.7863, 0.252], ["Dy", 0.1571, 0.0672, 0.8825], ["Dy", 0.4798, 0.6331, 0.0121], ["Dy", 0.3268, 0.3168, 0.9392], ["O", 0.2554, 0.1724, 0.0323], ["Al", 0.0915, 0.4427, 0.4508], ["O", 0.4093, 0.2997, 0.4775], ["O", 0.4665, 0.0569, 0.1734], ["Dy", 0.7148, 0.1313, 0.5912], ["O", 0.8984, 0.1604, 0.5119], ["Al", 0.2209, 0.6123, 0.908], ["O", 0.1239, 0.654, 0.0226], ["Al", 0.9785, 0.2656, 0.0413], ["O", 0.4665, 0.36, 0.7995], ["Dy", 0.582, 0.8999, 0.1495], ["O", 0.3076, 0.5081, 0.9883], ["O", 0.9824, 0.8179, 0.3627], ["Dy", 0.6414, 0.6494, 0.4202], ["Al", 0.698, 0.9637, 0.3739], ["Al", 0.5188, 0.4934, 0.7332], ["O", 0.3333, 0.9667, 0.9304], ["Al", 0.218, 0.9053, 0.5829], ["Al", 0.7589, 0.5371, 0.1646], ["O", 0.9636, 0.3694, 0.4092], ["O", 0.2057, 0.4193, 0.349], ["O", 0.4316, 0.77, 0.1494], ["O", 0.315, 0.1647, 0.7837], ["Al", 0.3697, 0.6821, 0.2688], ["O", 0.2179, 0.9754, 0.1806], ["O", 0.6051, 0.556, 0.1536], ["Al", 0.5157, 0.456, 0.2365], ["Al", 0.5823, 0.2593, 0.8336], ["O", 0.1343, 0.7647, 0.5611], ["O", 0.6399, 0.744, 0.5825], ["O", 0.5526, 0.4819, 0.3853], ["Al", 0.7653, 0.8322, 0.6177], ["Al", 0.3111, 0.0983, 0.1588], ["O", 0.302, 0.1774, 0.2944], ["Al", 0.7984, 0.4236, 0.9149], ["O", 0.5764, 0.1408, 0.7394], ["O", 0.7776, 0.5091, 0.783], ["Al", 0.0061, 0.7556, 0.9966], ["O", 0.3011, 0.9304, 0.4556], ["O", 0.6886, 0.0982, 0.2767], ["O", 0.9398, 0.8146, 0.1157], ["O", 0.3259, 0.7311, 0.9035], ["Dy", 0.6383, 0.1945, 0.0895], ["Al", 0.5564, 0.3736, 0.4958], ["O", 0.9766, 0.0789, 0.2714], ["O", 0.6184, 0.7881, 0.978], ["O", 0.0095, 0.1214, 0.9928], ["Dy", 0.857, 0.2272, 0.3266], ["O", 0.4981, 0.934, 0.8023], ["Al", 0.1019, 0.4764, 0.7182], ["Al", 0.3494, 0.858, 0.8056], ["O", 0.2196, 0.7029, 0.2391], ["O", 0.5253, 0.3102, 0.1972], ["O", 0.6866, 0.0115, 0.0018], ["O", 0.5942, 0.8406, 0.347], ["O", 0.6801, 0.3244, 0.9371], ["Al", 0.9997, 0.7247, 0.486], ["O", 0.7856, 0.523, 0.5051], ["Al", 0.9367, 0.2828, 0.7552], ["Al", 0.8743, 0.4969, 0.3826], ["O", 0.4952, 0.1821, 0.947], ["Al", 0.0447, 0.1446, 0.5685], ["O", 0.8008, 0.5415, 0.0167], ["Al", 0.64, 0.9175, 0.8795], ["O", 0.3852, 0.5377, 0.2089], ["O", 0.7744, 0.9482, 0.5147], ["O", 0.9628, 0.4206, 0.6769], ["O", 0.7983, 0.4231, 0.2618], ["Dy", 0.5056, 0.1631, 0.3448], ["O", 0.3589, 0.7962, 0.6543], ["O", 0.425, 0.6906, 0.4168], ["Dy", 0.2487, 0.8304, 0.0724], ["O", 0.0114, 0.5829, 0.4237], ["O", 0.0984, 0.0039, 0.5392], ["O", 0.7411, 0.8702, 0.7705], ["O", 0.1379, 0.6176, 0.7733], ["Dy", 0.2948, 0.6409, 0.5551], ["O", 0.1729, 0.479, 0.5799], ["O", 0.076, 0.367, 0.1061], ["Al", 0.2643, 0.2813, 0.3953], ["O", 0.9025, 0.7556, 0.6053], ["O", 0.5715, 0.0327, 0.4727], ["Al", 0.7857, 0.4387, 0.6443], ["O", 0.0914, 0.8746, 0.9363], ["O", 0.2066, 0.9202, 0.7396], ["O", 0.3938, 0.5098, 0.6422], ["Dy", 0.1858, 0.5097, 0.1648], ["O", 0.1927, 0.3788, 0.8015], ["Dy", 0.3066, 0.3201, 0.656], ["Dy", 0.7375, 0.6764, 0.8597], ["O", 0.9255, 0.3345, 0.9038]]}, "run_times": ["r²SCAN and HSE06 on the channel's crystal in our DFT code (8 atoms): 8 s on 16 vCPUs (Intel Xeon).", "melt, quench and vibrations of the glass with PET-MAD, 6 runs (110 atoms): 1,160 to 1,350 s each on 4 vCPUs (Intel Xeon).", "r²SCAN relaxation of the glass in our DFT code, 6 runs (110 atoms): 170 to 516 s each on 16 vCPUs (Intel Xeon).", "levels of the glass in our DFT code, once with HSE06 and twice with dielectric-dependent PBE0, 6 runs (110 atoms): 285 to 752 s each on 16 vCPUs (Intel Xeon).", "melt and quench of the insulator on the channel with PET-MAD, 10 runs (280 atoms): 725 to 2,323 s each on 16 vCPUs (AMD EPYC, Intel Xeon).", "r²SCAN relaxation of the stack in our DFT code, 10 runs (376 atoms): 175 to 543 s each on 16 vCPUs (Intel Xeon)."]}